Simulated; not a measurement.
{"formula": "SrCrTeO6", "space_group": "P-31c", "property": "band gap and magnetic moments under pressure", "method": {"name": "r²SCAN, from cells of slightly less and more volume with the shape and atoms relaxed, at 0 K", "program": "dft", "known_error": "In our tests of r²SCAN on nine mostly stiff crystals without moments, the gap's dE/d ln V was on average 1.0 eV from the measured one and its dE/dP 7 meV per GPa, though a soft crystal's error per GPa can be many times that, and those tests say nothing of a magnet's slopes."}, "notes": ["The slopes leave out spin–orbit coupling, which can change them.", "The remaining notes are on the crystal's structure and ground state.", "r²SCAN can choose the wrong magnetic order, or give one to a crystal that really has none."], "caution": "Some of these results are doubtful; see the notes after them.", "structure": {"cell": {"a": 5.118, "c": 10.789}, "sites": [["Sr", "2b", 0, 0, 0], ["Cr", "2c", "1/3", "2/3", 0.25], ["Te", "2d", "2/3", "1/3", 0.25], ["O", "12i", -0.0021, 0.3826, 0.6499]], "relaxed_in": "r²SCAN", "starting_structure": "a calculated one from the Alexandria database"}, "values": {"gap_slope_with_pressure_meV_per_GPa": -3.8, "gap_slope_with_log_volume_eV": 0.37, "least_direct_gap_slope_with_log_volume_eV": 0.29, "log_moment_slope_with_log_volume": 0.24, "hydrostatic_bulk_modulus_GPa": 95.8}, "ground_state": {"method": "r²SCAN", "program": "dft", "energy_above_hull_meV_per_atom": 13, "band_gap_eV": 0.92, "band_gap_with_spin_orbit_eV": 0.92, "magnetic_order": "antiferromagnetic"}, "notes_on_the_results": {"notes": ["With 2% less and more volume (steps of 0.02 in ln V), and the shape and atoms relaxed, in the same magnetic order, the pressure changes by +2.00 and −1.83 GPa, which is a bulk modulus of 95.8 GPa. Each 1% of volume changes a by 0.17% and c by 0.65%.", "The r²SCAN gap changes by −7 meV when squeezed and by +7 meV when stretched, so dE/d ln V is 0.37 eV and dE/dP is −3.8 meV per GPa.", "The least direct gap changes by −6 meV when squeezed and by +6 meV when stretched, so its dE/d ln V is 0.29 eV and its dE/dP is −3.0 meV per GPa.", "The integral of the spin density's size, which is 0.26 μB per atom, changes by −0.49% when squeezed and by +0.48% when stretched, so d ln m/d ln V is 0.24.", "A slope of under 1 eV in the volume is within the method's error, so even its sign is unsure.", "The remaining notes are on the crystal's structure and ground state.", "In its magnetic order, a distortion strains the crystal by up to 1.8% and shifts atoms by up to 0.07 Å, which is averaged out in the structure that is given.", "Without a U, the gap in r²SCAN of a compound with moments on an open d shell can be several times too narrow."]}, "run_times": {"this_property": ["r²SCAN relaxation in a fixed cell, 9 runs (36 atoms, 90 k-points, spin-polarised): from 1.9 min (2 steps) to 5.2 min (9 steps) on 16 vCPUs (AMD EPYC), summing to 31 min.", "r²SCAN single point with band energies, 3 runs (36 atoms, 90 k-points, spin-polarised): from 56 s to 81 s (both of those: bands at 44 k-points) on 16 vCPUs (AMD EPYC), summing to 3.5 min.", "Together these used 9.2 vCPU-hours."]}}